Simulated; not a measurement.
{"formula": "AgCuCdSiS4", "space_group": "I-4", "property": "point defect", "of": {"defect": "F on S's site"}, "method": {"name": "DD-RSH-CAM supercell at one k-point, with the atoms held where r²SCAN left them after a search in PBEsol, and corrected for its size", "program": "VASP 6.6.1, with our DFT code for the band gap and the permittivities, and pydefect 0.10.1 for the correction", "known_error": "Seventeen donors' levels were 0.19 eV from measured ones on average, but the six deeper than 0.1 eV were 0.4 off and the worst 1.7."}, "notes": ["Charges from +1 to −3 were calculated, in a supercell of 48 atoms whose images lie 10.3 Å apart. There, at one mean-value k-point, away from Γ, VASP relaxed 20 defect structures with PBEsol, and then, with r²SCAN, the best at each charge that the defect held. A relaxation stops, often at its first step in the second functional, once it is predicted to gain under 4 meV more in the first or 8 meV in the second, and that gain is counted. One that runs out of steps may have up to 50 meV left. The size correction (after Kumagai and Oba) uses a static permittivity of 8.5 to 9.9 by axis.", "Only the nearest neighbours are listed, so longer bonds may be left out.", "The remaining notes are on the crystal's structure and ground state.", "r²SCAN puts Cu's and Ag's filled d levels too high, so such a compound's gap is typically 0.6 to 1.1 eV too narrow, and can close."], "caution": "Some of these results are doubtful; see the notes after them.", "structure": {"cell": {"a": 5.555, "c": 10.663}, "sites": [["Ag", "2a", 0, 0, 0], ["Cu", "2b", 0, 0, 0.5], ["Cd", "2c", 0, 0.5, 0.25], ["Si", "2d", 0, 0.5, 0.75], ["S", "8g", 0.1992, 0.2644, 0.6291]], "relaxed_in": "r²SCAN", "starting_structure": "a calculated one from the Open Quantum Materials Database"}, "values": {"host_band_gap_eV": 2.72, "stable_charges": [1, 0, -1], "transition_levels": [{"charges": "+1/0", "above_valence_band_eV": 2.24, "below_conduction_band_eV": 0.48}, {"charges": "0/-1", "above_valence_band_eV": 2.56, "below_conduction_band_eV": 0.16}]}, "ground_state": {"method": "r²SCAN", "program": "our DFT code", "energy_above_hull_meV_per_atom": 11, "magnetic_order": "none"}, "notes_on_the_results": {"notes": ["VASP then ran DD-RSH-CAM on five of the defect's structures and on the perfect cell, with the atoms held. Those are the states that were stable in r²SCAN or might become so, and the hybrid hasn't tested any other charge. The valence-band top is the perfect cell's highest level, moved by r²SCAN's step from its k-point to the true top, and the gap of 2.7 eV is DD-RSH-CAM's by our DFT code. DD-RSH-CAM's share of exact exchange falls from 100% at short range to 16% at long range, which is the inverse of the crystal's electronic permittivity, and is half way between at 0.4 Å. In our tests DD-RSH-CAM gives Cu₂O its measured gap, but makes those of CuCl, CuBr and CuI 0.5 to 0.8 eV too wide.", "As the Fermi level rises through the gap, the defect's charge goes from +1 to 0, then −1. (+1/0) lies 2.24 eV above the valence-band top and 0.48 eV below the conduction-band bottom. (0/−1) lies 2.56 eV above the valence-band top and 0.16 eV below the conduction-band bottom.", "Counting from the valence-band top, the study from r²SCAN's energies, in HSE06's gap of 2.1 eV, has (+1/0) at 1.79 eV; (0/−1) at 1.93 eV. That puts (+1/0) 0.33 eV and (0/−1) 0.18 eV below HSE06's conduction-band bottom.", "At a charge of +1, it has 1 Si at 1.62 Å, where S had 1 Si at 2.14 Å, 1 Cu at 2.30 Å, 1 Ag at 2.53 Å and 1 Cd at 2.57 Å (of which 1 Ag is now 3.44 Å away, 1 Cu is now 3.25 Å away and 1 Cd is now 3.38 Å away), and lies 0.6 Å off the site. At a charge of 0, with one unpaired electron and 43% of the atoms' spin on one Cd, it has 1 Si at 1.63 Å and 1 Cd at 2.71 Å, where S had 1 Si at 2.14 Å, 1 Cu at 2.30 Å, 1 Ag at 2.53 Å and 1 Cd at 2.57 Å (of which 1 Ag is now 2.95 Å away and 1 Cu is now 3.16 Å away), and lies 0.8 Å off the site. At a charge of −1, it has 1 Si at 1.71 Å and 1 Cu at 2.45 Å, where S had 1 Si at 2.14 Å, 1 Cu at 2.30 Å, 1 Ag at 2.53 Å and 1 Cd at 2.57 Å (of which 1 Ag is now 3.00 Å away and 1 Cd is now 3.17 Å away), and lies 1.5 Å off the site, and one Ag atom has moved 0.8 Å towards the defect's site.", "At a charge of 0, DD-RSH-CAM leaves a force of 0.8 eV/Å, net of any in the perfect cell, on an atom, so that state might gain up to some tenths of an eV by relaxing."]}, "run_times": {"this_property": ["Our DFT code, r²SCAN DFPT permittivity and Born charges with their ground state (8 atoms, 128 k-points, further k-points of its own for the field's response): 30 s on 16 vCPUs (AMD EPYC).", "Our DFT code, RPA@r²SCAN dielectric matrix at one q-point with its ground state (8 atoms, 4 k-points, 686 empty bands, 150 eV screening cutoff): 12 s on 16 vCPUs (AMD EPYC).", "Our DFT code, DD-RSH-CAM single point (8 atoms, 5×5×5 k-mesh): 64 s on 16 vCPUs (AMD EPYC).", "Our DFT code, DD-RSH-CAM's screened stand-in single point with band energies (8 atoms, 5×5×5 k-mesh, bands at 1 k-point): 93 s on 16 vCPUs (AMD EPYC).", "Our DFT code, r²SCAN single point (8 atoms, 4×4×4 k-mesh): 8 s on 4 vCPUs (AMD EPYC).", "Our DFT code, HSE06 single point with band energies (8 atoms, 5×5×5 k-mesh, bands at 1 k-point): 57 s on 16 vCPUs (AMD EPYC).", "Our DFT code, r²SCAN single point with band energies (8 atoms, 128 k-points, bands at 4 k-points): 10 s on 4 vCPUs (AMD EPYC).", "Our DFT code, r²SCAN DFPT Γ-point phonons, permittivity and Born charges with their ground state (8 atoms, 128 k-points, further k-points of its own for the field's response): 43 s on 16 vCPUs (AMD EPYC).", "pydefect, finite-size charge corrections, 25 runs: 2 to 3 s each on 4 vCPUs (AMD EPYC), summing to 65 s.", "Its runs, timed or not, include those on the perfect crystal, and the semilocal search for the defect's structures."]}}